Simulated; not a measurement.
{"formula": "FrLiMgS2", "space_group": "I-4m2", "property": "refractive index and optical absorption", "method": {"name": "r²SCAN+rVV10 by independent particles, moved to HSE06's gap, without excitons, local fields, phonons or spin–orbit coupling", "program": "dft", "known_error": "In our tests on 54 crystals with direct gaps over 1.2 eV, it missed the refractive index measured below the gap by 3% on average, while Abbe numbers were about a quarter too high, and absorption near the edge was often only half the measured."}, "notes": ["The remaining notes are on the crystal's structure and ground state.", "Nearly all the compounds of Fr from which the hull is built are copies of like elements' compounds, so a missing competing phase is likelier than usual.", "The gap in r²SCAN+rVV10 is typically 20 to 30% too narrow, by our tests."], "caution": "Some of these results are doubtful; see the notes after them.", "structure": {"cell": {"a": 4.195, "c": 14.233}, "sites": [["Fr", "2a", 0, 0, 0], ["Li", "2c", 0, 0.5, 0.25], ["Mg", "2d", 0, 0.5, 0.75], ["S", "4e", 0, 0, 0.3402]], "relaxed_in": "r²SCAN+rVV10", "starting_structure": "a guess, made by putting other elements into another crystal's structure, with its cell estimated from like compounds, by learned potentials and a fit to DFT's volumes"}, "values": {"refractive_index_at_long_wavelengths": 1.98, "electronic_permittivity": 3.94, "refractive_index_at_589_nm": 2.04, "refractive_index_at_589_nm_by_polarisation": {"across c": 2.05, "along c": 2.04}, "birefringence_at_long_wavelengths": 0.007, "birefringence_at_589_nm": 0.007, "abbe_number": 24, "onset_of_direct_absorption_at_1_per_μm_eV": 4.29, "onset_above_band_gap_eV": 0.06, "onset_of_direct_absorption_at_10_per_μm_eV": 5.32, "direct_absorption_at_589_nm_per_μm": 0, "efficiency_of_an_ideal_solar_cell_0.5_μm_thick_by_direct_absorption_percent": 0.0}, "ground_state": {"method": "r²SCAN+rVV10", "program": "dft", "energy_above_hull_meV_per_atom": 0, "magnetic_order": "none"}, "notes_on_the_results": {"notes": ["Every transition is moved up by 0.39 eV, which makes the least direct gap 4.27 eV, as in HSE06. The band gap in HSE06 is 4.23 eV, and without phonons nothing is absorbed between the two.", "The transition across r²SCAN+rVV10's least direct gap, at Γ, is allowed: its Kane energy 2|p|²/m is 9.00 eV, as a mean over polarisations (8.5 across c and 9.9 along c). That is summed over the 3 transitions within about 0.03 eV of the lowest.", "Up to 11 eV, the mean ε₂, smoothed by 0.1 eV, has peaks of 7.4 at 6.5 eV and 6.7 at 8.1 eV.", "Spin–orbit coupling, which is left out, narrows the least direct gap by 0.10 eV, and may move the onsets by as much.", "The onsets share the error of HSE06's gap. In our tests on crystals other than halides to which it gave 4 to 6 eV, HSE06 missed 14 measured band gaps by 0.4 eV on average, nearly always too narrow, and 28 edges of absorption by as much, either way."]}, "run_times": {"this_property": ["HSE06 single point with band energies, 2 runs (5 atoms, 75 k-points): 17 s (bands at 3 k-points) and 19 s (bands at 1 k-point) on 16 vCPUs (Intel Xeon).", "r²SCAN+rVV10 single point with independent-particle optics, 2 runs (5 atoms, 147 k-points): 29 s (1 k-point for the optics, 13 empty bands) and 73 s (24 empty bands, k·p interpolation between the k-points) on 4 vCPUs (Intel Xeon).", "Together these used 16 vCPU-minutes."]}}